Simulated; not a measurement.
{"formula": "V4GeC2", "space_group": "Cmcm", "property": "plasma frequency and Fermi velocity", "method": {"name": "r²SCAN", "program": "The DFT code and BoltzTraP2 26.3.1", "known_error": "In our tests on 28 metals, its plasma frequencies missed the measured ones by 13% in the median and were mostly too high, most of all in the magnets Fe and FeSn, at 1.7 and 2.6 times the measured."}, "notes": ["BoltzTraP2 interpolated the bands from 599 irreducible k-points. The sums over the Fermi surface are at 300 K, without spin–orbit coupling. The plasma frequency is Drude's, unscreened. All electrons are taken to have one mean free path λ, which isn't calculated. Correlations that make electrons heavier are left out."], "structure": {"cell": {"a": 3.063, "b": 9.874, "c": 10.325}, "sites": [["V", "4a", 0, 0, 0], ["V", "4c", 0, 0.4131, 0.25], ["V", "8f", 0, 0.2595, 0.6059], ["Ge", "4c", 0, 0.1069, 0.25], ["C", "8f", 0, 0.3648, 0.0601]], "relaxed_in": "r²SCAN", "starting_structure": "a calculated one from the Alexandria database"}, "values": {"plasma_frequency_eV": 2.74, "rms_fermi_velocity_1e5_m_per_s": 2.33, "resistivity_times_mean_free_path_1e-16_ohm_m2": 16.3, "lowest_plasma_frequency_eV": 2.48, "highest_plasma_frequency_eV": 3.07, "resistivity_times_mean_free_path_along_best_axis_1e-16_ohm_m2": 12.7, "resistivity_times_mean_free_path_along_worst_axis_1e-16_ohm_m2": 19.3}, "ground_state": {"method": "r²SCAN", "program": "dft", "energy_above_hull_meV_per_atom": 35, "magnetic_order": "none"}, "notes_on_the_results": {"notes": ["The plasma frequency is 3.07 eV along a, 2.63 along c and 2.48 along b, with a root mean square of 2.74. On their own k-mesh, these sums have 0.59 states per eV and atom at the Fermi level.", "The resistivity times λ is 12.7 × 10⁻¹⁶ Ω m² along a, 18.4 along c and 19.3 along b, with a harmonic mean of 16.3."]}, "run_times": {"this_property": ["r²SCAN single point with band energies, 5 runs (14 atoms, 324 k-points): from 10 s (bands at 96 k-points) to 28 s (bands at 599 k-points) on 16 vCPUs (AMD EPYC), summing to 95 s.", "BoltzTraP2, band interpolation and Boltzmann transport, 3 runs (14 atoms, 10 bands): from 8 s (258 irreducible k-points) to 13 s (599 irreducible k-points) on 4 vCPUs (AMD EPYC), summing to 30 s.", "Together these used 27 vCPU-minutes."]}}